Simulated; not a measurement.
{"material": "amorphous P₀.₇Hf₀.₃O₂.₃₅ on 4H-SiC", "family": "amorphous insulators on GaN and silicon carbide", "design": {"channel": "4H-SiC", "host": "P", "guest": "Hf", "share": 0.3, "nitrogen": 0}, "what": "one periodic stack of amorphous P₀.₇Hf₀.₃O₂.₃₅ and 4H-SiC(0001), with two interfaces", "formula": "Hf9C120H24O80P20Si120", "method": "Quenched from the melt with the learned potential PET-MAD, and partly relaxed in r²SCAN with the channel's inner planes held. The barriers use this stack's line-up, HSE06 edges for the channel, and dielectric-dependent PBE0 edges for the vibrating glass. The channel is two mirrored halves, whose backs are capped with hydrogen and face each other across a gap.", "check_against_measurements": {"summary": "Barriers for holes were compared with 18 photoemission values from three groups, mostly of simple oxides on GaN. A change of insulator within one group's values was 0.63 eV off, against 1.03 eV for predicting no change, but among the metal oxides alone it was hardly better than predicting no change. Barriers for electrons failed the same check (1.6 eV off, no better than no change), and oxynitrides, the interface's own dipole and the other properties are unchecked.", "properties": {"barrier for holes": {"bar": "missed, with an error in a change of 0.63 eV, where 0.5 was allowed and predicting no change gives 1.03", "least_change_taken_as_resolved": "0.65 eV"}}, "failed": {"barrier for electrons": "an error in a change of 1.63 eV, against a bar of 0.50 and 1.60 for predicting no change"}}, "known_limit": "Against 12 measured cases on GaN and SiC, ten of this method's conduction edges were within about 0.8 eV, as often high as low. MgO's was about 3 eV too low, and that of an oxide of Al and Ti 1.5 eV too high. So a change in the barrier for electrons between insulators was no better than predicting none.", "caveats": ["By our own rule, a cell is partly crystallised if its cations' strongest Bragg peak is over half a perfect crystal's. Glassy ones have 0.15 to 0.4 of it, and some lie between.", "The hybrid's gaps of these glasses can miss those of real films by about 2 eV either way. Silica's is 9.9 eV against a measured 8.9 (Afanas'ev and Stesmans, 2000), and MgO's barriers on GaN are 2.3 eV for holes and 0.1 for electrons, against a measured 1.2 and 2.8 (Supardan and colleagues, 2019)."], "quench_ps": 13.8, "partly_crystallised": false, "strongest_bragg_peak_of_the_cations": 0.295, "barriers_ev": {"electrons": 4.34, "holes": 1.431}, "r2scan_gap_at_one_k_point_ev": 1.815, "largest_force_left_ev_angstrom": 0.039, "structure_from_learned_potential": {"lattice_angstrom": [[9.228, 5.328, 0.0], [-9.228, 5.328, 0.0], [0.0, 0.0, 45.503]], "sites_fractional": [["Si", 0.9942, 0.5003, 0.602], ["Si", 0.161, 0.833, 0.6031], ["Si", 0.0032, 0.9993, 0.6018], ["Si", 0.1646, 0.3355, 0.6022], ["Si", 0.3275, 0.6617, 0.6016], ["Si", 0.3387, 0.1719, 0.6026], ["Si", 0.497, 0.5021, 0.6024], ["Si", 0.6608, 0.8373, 0.6035], ["Si", 0.4964, 0.9956, 0.6019], ["Si", 0.6695, 0.3367, 0.6016], ["Si", 0.829, 0.6616, 0.6011], ["Si", 0.837, 0.1667, 0.603], ["C", 0.1625, 0.6678, 0.5893], ["C", 0.3306, 0.9999, 0.5897], ["C", 0.1683, 0.1678, 0.5891], ["C", 0.3313, 0.4987, 0.5871], ["C", 0.4957, 0.8312, 0.5879], ["C", 0.5024, 0.3365, 0.5887], ["C", 0.6651, 0.6705, 0.5899], ["C", 0.834, 0.9988, 0.5895], ["C", 0.6662, 0.1653, 0.59], ["C", 0.8314, 0.4995, 0.5864], ["C", 0.9966, 0.8308, 0.5884], ["C", 0.9977, 0.3349, 0.5886], ["Si", 0.1657, 0.667, 0.5472], ["Si", 0.3326, 0.9997, 0.5472], ["Si", 0.1674, 0.1672, 0.5471], ["Si", 0.333, 0.4997, 0.5466], ["Si", 0.4994, 0.8326, 0.5467], ["Si", 0.5002, 0.334, 0.5469], ["Si", 0.6661, 0.6678, 0.5474], ["Si", 0.8333, 0.9995, 0.5473], ["Si", 0.6669, 0.1665, 0.5474], ["Si", 0.8331, 0.4998, 0.546], ["Si", 0.9994, 0.8326, 0.5467], ["Si", 0.9995, 0.3338, 0.547], ["C", 0.1667, 0.5, 0.5332], ["C", 0.3333, 0.8333, 0.5332], ["C", 0.1667, 1.0, 0.5332], ["C", 0.3333, 0.3333, 0.5332], ["C", 0.5, 0.6667, 0.5332], ["C", 0.5, 0.1667, 0.5332], ["C", 0.6667, 0.5, 0.5332], ["C", 0.8333, 0.8333, 0.5332], ["C", 0.6667, 1.0, 0.5332], ["C", 0.8333, 0.3333, 0.5332], ["C", 0.0, 0.6667, 0.5332], ["C", 0.0, 0.1667, 0.5332], ["Si", 0.1667, 0.5, 0.4916], ["Si", 0.3333, 0.8333, 0.4916], ["Si", 0.1667, 1.0, 0.4916], ["Si", 0.3333, 0.3333, 0.4916], ["Si", 0.5, 0.6667, 0.4916], ["Si", 0.5, 0.1667, 0.4916], ["Si", 0.6667, 0.5, 0.4916], ["Si", 0.8333, 0.8333, 0.4916], ["Si", 0.6667, 1.0, 0.4916], ["Si", 0.8333, 0.3333, 0.4916], ["Si", 0.0, 0.6667, 0.4916], ["Si", 0.0, 0.1667, 0.4916], ["C", 0.1667, 0.6667, 0.4777], ["C", 0.3333, 0.0, 0.4777], ["C", 0.1667, 0.1667, 0.4777], ["C", 0.3333, 0.5, 0.4777], ["C", 0.5, 0.8333, 0.4777], ["C", 0.5, 0.3333, 0.4777], ["C", 0.6667, 0.6667, 0.4777], ["C", 0.8333, 0.0, 0.4777], ["C", 0.6667, 0.1667, 0.4777], ["C", 0.8333, 0.5, 0.4777], ["C", 0.0, 0.8333, 0.4777], ["C", 0.0, 0.3333, 0.4777], ["Si", 0.1667, 0.6667, 0.4362], ["Si", 0.3333, 0.0, 0.4362], ["Si", 0.1667, 0.1667, 0.4362], ["Si", 0.3333, 0.5, 0.4362], ["Si", 0.5, 0.8333, 0.4362], ["Si", 0.5, 0.3333, 0.4362], ["Si", 0.6667, 0.6667, 0.4362], ["Si", 0.8333, 0.0, 0.4362], ["Si", 0.6667, 0.1667, 0.4362], ["Si", 0.8333, 0.5, 0.4362], ["Si", 0.0, 0.8333, 0.4362], ["Si", 0.0, 0.3333, 0.4362], ["C", 1.0, 0.5, 0.4225], ["C", 0.1667, 0.8333, 0.4225], ["C", 0.0, 0.0, 0.4225], ["C", 0.1667, 0.3333, 0.4225], ["C", 0.3333, 0.6667, 0.4225], ["C", 0.3333, 0.1667, 0.4225], ["C", 0.5, 0.5, 0.4225], ["C", 0.6667, 0.8333, 0.4225], ["C", 0.5, 1.0, 0.4225], ["C", 0.6667, 0.3333, 0.4225], ["C", 0.8333, 0.6667, 0.4225], ["C", 0.8333, 0.1667, 0.4225], ["Si", 1.0, 0.5, 0.3809], ["Si", 0.1667, 0.8333, 0.3809], ["Si", 0.0, 0.0, 0.3809], ["Si", 0.1667, 0.3333, 0.3809], ["Si", 0.3333, 0.6667, 0.3809], ["Si", 0.3333, 0.1667, 0.3809], ["Si", 0.5, 0.5, 0.3809], ["Si", 0.6667, 0.8333, 0.3809], ["Si", 0.5, 1.0, 0.3809], ["Si", 0.6667, 0.3333, 0.3809], ["Si", 0.8333, 0.6667, 0.3809], ["Si", 0.8333, 0.1667, 0.3809], ["C", 0.1667, 0.6667, 0.3671], ["C", 0.3333, 0.0, 0.3671], ["C", 0.1667, 0.1667, 0.3671], ["C", 0.3333, 0.5, 0.3671], ["C", 0.5, 0.8333, 0.3671], ["C", 0.5, 0.3333, 0.3671], ["C", 0.6667, 0.6667, 0.3671], ["C", 0.8333, 0.0, 0.3671], ["C", 0.6667, 0.1667, 0.3671], ["C", 0.8333, 0.5, 0.3671], ["C", 0.0, 0.8333, 0.3671], ["C", 0.0, 0.3333, 0.3671], ["H", 0.1667, 0.6667, 0.3435], ["H", 0.3333, 0.0, 0.3435], ["H", 0.1667, 0.1667, 0.3435], ["H", 0.3333, 0.5, 0.3435], ["H", 0.5, 0.8333, 0.3435], ["H", 0.5, 0.3333, 0.3435], ["H", 0.6667, 0.6667, 0.3435], ["H", 0.8333, 0.0, 0.3435], ["H", 0.6667, 0.1667, 0.3435], ["H", 0.8333, 0.5, 0.3435], ["H", 0.0, 0.8333, 0.3435], ["H", 0.0, 0.3333, 0.3435], ["Si", 0.0066, 0.5079, 0.9999], ["Si", 0.1672, 0.8419, 0.0017], ["Si", 0.0032, 0.0022, 0.0004], ["Si", 0.1611, 0.333, 0.0005], ["Si", 0.3323, 0.6746, 0.0006], ["Si", 0.3328, 0.1685, 0.0014], ["Si", 0.4997, 0.5045, 0.9994], ["Si", 0.6669, 0.831, 0.9983], ["Si", 0.5042, 0.006, 0.0015], ["Si", 0.6681, 0.3335, 0.0015], ["Si", 0.831, 0.6691, 0.9993], ["Si", 0.8297, 0.1685, 0.0019], ["C", 0.1671, 0.674, 0.0145], ["C", 0.3363, 0.0039, 0.0146], ["C", 0.167, 0.1699, 0.0144], ["C", 0.3299, 0.5027, 0.0124], ["C", 0.5023, 0.8369, 0.013], ["C", 0.5002, 0.3359, 0.0129], ["C", 0.6656, 0.6671, 0.0145], ["C", 0.8348, 0.0017, 0.0123], ["C", 0.6666, 0.1689, 0.0163], ["C", 0.836, 0.5029, 0.0125], ["C", 0.9983, 0.8349, 0.0143], ["C", 0.998, 0.3368, 0.0139], ["Si", 0.1665, 0.668, 0.0558], ["Si", 0.3341, 0.0006, 0.056], ["Si", 0.1665, 0.1673, 0.0558], ["Si", 0.3329, 0.5006, 0.055], ["Si", 0.5006, 0.8337, 0.0552], ["Si", 0.5001, 0.3339, 0.0552], ["Si", 0.6665, 0.6668, 0.0553], ["Si", 0.8335, 0.9997, 0.055], ["Si", 0.6665, 0.1669, 0.0567], ["Si", 0.834, 0.5007, 0.055], ["Si", 0.9991, 0.8333, 0.0556], ["Si", 0.9995, 0.3341, 0.0556], ["C", 0.1667, 0.5, 0.069], ["C", 0.3333, 0.8333, 0.069], ["C", 0.1667, 1.0, 0.069], ["C", 0.3333, 0.3333, 0.069], ["C", 0.5, 0.6667, 0.069], ["C", 0.5, 0.1667, 0.069], ["C", 0.6667, 0.5, 0.069], ["C", 0.8333, 0.8333, 0.069], ["C", 0.6667, 1.0, 0.069], ["C", 0.8333, 0.3333, 0.069], ["C", 0.0, 0.6667, 0.069], ["C", 0.0, 0.1667, 0.069], ["Si", 0.1667, 0.5, 0.1107], ["Si", 0.3333, 0.8333, 0.1107], ["Si", 0.1667, 1.0, 0.1107], ["Si", 0.3333, 0.3333, 0.1107], ["Si", 0.5, 0.6667, 0.1107], ["Si", 0.5, 0.1667, 0.1107], ["Si", 0.6667, 0.5, 0.1107], ["Si", 0.8333, 0.8333, 0.1107], ["Si", 0.6667, 1.0, 0.1107], ["Si", 0.8333, 0.3333, 0.1107], ["Si", 0.0, 0.6667, 0.1107], ["Si", 0.0, 0.1667, 0.1107], ["C", 0.1667, 0.6667, 0.1245], ["C", 0.3333, 0.0, 0.1245], ["C", 0.1667, 0.1667, 0.1245], ["C", 0.3333, 0.5, 0.1245], ["C", 0.5, 0.8333, 0.1245], ["C", 0.5, 0.3333, 0.1245], ["C", 0.6667, 0.6667, 0.1245], ["C", 0.8333, 0.0, 0.1245], ["C", 0.6667, 0.1667, 0.1245], ["C", 0.8333, 0.5, 0.1245], ["C", 0.0, 0.8333, 0.1245], ["C", 0.0, 0.3333, 0.1245], ["Si", 0.1667, 0.6667, 0.166], ["Si", 0.3333, 0.0, 0.166], ["Si", 0.1667, 0.1667, 0.166], ["Si", 0.3333, 0.5, 0.166], ["Si", 0.5, 0.8333, 0.166], ["Si", 0.5, 0.3333, 0.166], ["Si", 0.6667, 0.6667, 0.166], ["Si", 0.8333, 0.0, 0.166], ["Si", 0.6667, 0.1667, 0.166], ["Si", 0.8333, 0.5, 0.166], ["Si", 0.0, 0.8333, 0.166], ["Si", 0.0, 0.3333, 0.166], ["C", 1.0, 0.5, 0.1797], ["C", 0.1667, 0.8333, 0.1797], ["C", 0.0, 0.0, 0.1797], ["C", 0.1667, 0.3333, 0.1797], ["C", 0.3333, 0.6667, 0.1797], ["C", 0.3333, 0.1667, 0.1797], ["C", 0.5, 0.5, 0.1797], ["C", 0.6667, 0.8333, 0.1797], ["C", 0.5, 1.0, 0.1797], ["C", 0.6667, 0.3333, 0.1797], ["C", 0.8333, 0.6667, 0.1797], ["C", 0.8333, 0.1667, 0.1797], ["Si", 1.0, 0.5, 0.2213], ["Si", 0.1667, 0.8333, 0.2213], ["Si", 0.0, 0.0, 0.2213], ["Si", 0.1667, 0.3333, 0.2213], ["Si", 0.3333, 0.6667, 0.2213], ["Si", 0.3333, 0.1667, 0.2213], ["Si", 0.5, 0.5, 0.2213], ["Si", 0.6667, 0.8333, 0.2213], ["Si", 0.5, 1.0, 0.2213], ["Si", 0.6667, 0.3333, 0.2213], ["Si", 0.8333, 0.6667, 0.2213], ["Si", 0.8333, 0.1667, 0.2213], ["C", 0.1667, 0.6667, 0.2352], ["C", 0.3333, 0.0, 0.2352], ["C", 0.1667, 0.1667, 0.2352], ["C", 0.3333, 0.5, 0.2352], ["C", 0.5, 0.8333, 0.2352], ["C", 0.5, 0.3333, 0.2352], ["C", 0.6667, 0.6667, 0.2352], ["C", 0.8333, 0.0, 0.2352], ["C", 0.6667, 0.1667, 0.2352], ["C", 0.8333, 0.5, 0.2352], ["C", 0.0, 0.8333, 0.2352], ["C", 0.0, 0.3333, 0.2352], ["H", 0.1667, 0.6667, 0.2587], ["H", 0.3333, 0.0, 0.2587], ["H", 0.1667, 0.1667, 0.2587], ["H", 0.3333, 0.5, 0.2587], ["H", 0.5, 0.8333, 0.2587], ["H", 0.5, 0.3333, 0.2587], ["H", 0.6667, 0.6667, 0.2587], ["H", 0.8333, 0.0, 0.2587], ["H", 0.6667, 0.1667, 0.2587], ["H", 0.8333, 0.5, 0.2587], ["H", 0.0, 0.8333, 0.2587], ["H", 0.0, 0.3333, 0.2587], ["O", 0.0434, 0.5284, 0.9639], ["O", 0.4549, 0.8073, 0.6807], ["O", 0.5003, 0.5094, 0.9639], ["O", 0.734, 0.009, 0.8944], ["O", 0.7402, 0.1408, 0.843], ["O", 0.7832, 0.7235, 0.7553], ["O", 0.3152, 0.6954, 0.965], ["P", 0.2421, 0.5932, 0.8036], ["Hf", 0.4748, 0.4821, 0.8266], ["O", 0.695, 0.3616, 0.6376], ["P", 0.0219, 0.4943, 0.8297], ["O", 0.7074, 0.9, 0.7413], ["P", 0.2604, 0.217, 0.776], ["O", 0.0353, 0.0059, 0.9641], ["O", 0.1254, 0.2399, 0.7752], ["O", 0.0975, 0.9282, 0.7347], ["O", 0.2125, 0.0323, 0.678], ["O", 0.6714, 0.054, 0.6766], ["O", 0.8859, 0.0296, 0.6821], ["O", 0.8265, 0.6343, 0.637], ["O", 0.3704, 0.592, 0.818], ["P", 0.1464, 0.9107, 0.7648], ["O", 0.3012, 0.2974, 0.6791], ["P", 0.6671, 0.7708, 0.7612], ["O", 0.3089, 0.1448, 0.9651], ["O", 0.8692, 0.8921, 0.8746], ["O", 0.0411, 0.775, 0.7809], ["O", 0.182, 0.016, 0.9183], ["P", 0.9629, 0.1247, 0.7642], ["O", 0.4667, 0.2547, 0.8887], ["P", 0.5525, 0.5999, 0.7148], ["O", 0.6098, 0.487, 0.8595], ["O", 0.6862, 0.7254, 0.7015], ["O", 0.8011, 0.167, 0.966], ["O", 0.3005, 0.9208, 0.7641], ["O", 0.9667, 0.5031, 0.638], ["O", 0.2172, 0.5083, 0.9286], ["P", 0.4706, 0.0387, 0.7679], ["O", 0.6427, 0.8584, 0.6395], ["Hf", 0.82, 0.5784, 0.7807], ["Hf", 0.6606, 0.6479, 0.938], ["O", 0.1404, 0.8389, 0.6401], ["O", 0.9014, 0.5074, 0.8155], ["O", 0.5333, 0.9761, 0.7895], ["O", 0.1704, 0.6487, 0.8294], ["O", 0.6696, 0.3073, 0.9654], ["O", 0.5293, 0.0364, 0.9651], ["O", 0.1949, 0.053, 0.7853], ["O", 0.6745, 0.1776, 0.9196], ["O", 0.1665, 0.7136, 0.9216], ["O", 0.4892, 0.9781, 0.6379], ["P", 0.6164, 0.3958, 0.8846], ["O", 0.9388, 0.9743, 0.7688], ["O", 0.5254, 0.6388, 0.7482], ["O", 0.469, 0.2019, 0.691], ["P", 0.9797, 0.0294, 0.8549], ["O", 0.91, 0.2853, 0.6868], ["Hf", 0.8906, 0.9174, 0.7193], ["P", 0.1239, 0.3384, 0.9311], ["O", 0.6465, 0.795, 0.7928], ["O", 0.9766, 0.2891, 0.9195], ["O", 0.0951, 0.4323, 0.8076], ["O", 0.7377, 0.4167, 0.7542], ["O", 0.5332, 0.0773, 0.7369], ["O", 0.1243, 0.0314, 0.8553], ["O", 0.4891, 0.5056, 0.6379], ["P", 0.1743, 0.009, 0.9505], ["O", 0.4911, 0.1836, 0.7788], ["O", 0.8234, 0.6694, 0.9639], ["O", 0.3247, 0.3657, 0.8576], ["O", 0.1632, 0.3409, 0.6372], ["O", 0.8584, 0.1515, 0.7824], ["P", 0.348, 0.1905, 0.6724], ["O", 0.9894, 0.4188, 0.8588], ["O", 0.315, 0.6435, 0.6365], ["O", 0.649, 0.4855, 0.9132], ["Hf", 0.3282, 0.4935, 0.6611], ["O", 0.8222, 0.5035, 0.6844], ["P", 0.8456, 0.1435, 0.6731], ["O", 0.9092, 0.0101, 0.8255], ["Hf", 0.2594, 0.2033, 0.8819], ["O", 0.8542, 0.1572, 0.638], ["O", 0.3378, 0.2512, 0.7469], ["O", 0.9694, 0.8311, 0.6826], ["Hf", 0.5494, 0.2848, 0.7355], ["O", 0.0278, 0.9946, 0.638], ["P", 0.7087, 0.8712, 0.8796], ["O", 0.6487, 0.5373, 0.8018], ["O", 0.127, 0.3106, 0.965], ["O", 0.9659, 0.1398, 0.7311], ["P", 0.6685, 0.1708, 0.9515], ["O", 0.2595, 0.6543, 0.7745], ["O", 0.0074, 0.1663, 0.8715], ["O", 0.1727, 0.875, 0.9656], ["O", 0.6349, 0.8438, 0.85], ["Hf", 0.8264, 0.2273, 0.8806], ["P", 0.0791, 0.9167, 0.6601], ["P", 0.557, 0.9133, 0.6603], ["O", 0.3481, 0.3098, 0.8013], ["Hf", 0.7136, 0.0005, 0.8127], ["O", 0.3701, 0.1815, 0.6384], ["P", 0.1814, 0.6222, 0.943], ["P", 0.8283, 0.4998, 0.6527], ["O", 0.2166, 0.2845, 0.918], ["O", 0.5659, 0.4664, 0.7177], ["O", 0.6653, 0.8142, 0.9634], ["O", 0.7334, 0.3574, 0.8792], ["O", 0.4074, 0.561, 0.7012], ["O", 0.6396, 0.744, 0.9011]]}, "structure_after_r2scan": {"lattice_angstrom": [[9.228, 5.328, 0.0], [-9.228, 5.328, 0.0], [0.0, 0.0, 45.503]], "sites_fractional": [["Si", 0.9956, 0.4986, 0.6016], ["Si", 0.1631, 0.8319, 0.6026], ["Si", 0.0045, 0.9977, 0.6019], ["Si", 0.167, 0.3346, 0.6025], ["Si", 0.3286, 0.6601, 0.6016], ["Si", 0.3395, 0.1701, 0.6023], ["Si", 0.4975, 0.501, 0.6023], ["Si", 0.6622, 0.8354, 0.6029], ["Si", 0.4976, 0.9939, 0.6021], ["Si", 0.6699, 0.3349, 0.6014], ["Si", 0.8302, 0.6601, 0.6011], ["Si", 0.8389, 0.1645, 0.6035], ["C", 0.1637, 0.6665, 0.5891], ["C", 0.3324, 0.9987, 0.5894], ["C", 0.1692, 0.1665, 0.5892], ["C", 0.3324, 0.4976, 0.5869], ["C", 0.4966, 0.8299, 0.5877], ["C", 0.5029, 0.3354, 0.5885], ["C", 0.6665, 0.6689, 0.5897], ["C", 0.8353, 0.9973, 0.5893], ["C", 0.6676, 0.1638, 0.5902], ["C", 0.8322, 0.498, 0.5862], ["C", 0.9976, 0.8295, 0.5883], ["C", 0.999, 0.3331, 0.5888], ["Si", 0.1659, 0.6667, 0.5472], ["Si", 0.3329, 0.9994, 0.5473], ["Si", 0.1675, 0.1671, 0.5473], ["Si", 0.3332, 0.4994, 0.5466], ["Si", 0.4993, 0.8323, 0.5468], ["Si", 0.5004, 0.334, 0.547], ["Si", 0.6664, 0.6674, 0.5474], ["Si", 0.8337, 0.9992, 0.5474], ["Si", 0.6672, 0.1662, 0.5476], ["Si", 0.8331, 0.4995, 0.546], ["Si", 0.9993, 0.8323, 0.5468], ["Si", 0.9997, 0.3334, 0.5473], ["C", 0.1667, 0.5, 0.5332], ["C", 0.3333, 0.8333, 0.5332], ["C", 0.1667, 1.0, 0.5332], ["C", 0.3333, 0.3333, 0.5332], ["C", 0.5, 0.6667, 0.5332], ["C", 0.5, 0.1667, 0.5332], ["C", 0.6667, 0.5, 0.5332], ["C", 0.8333, 0.8333, 0.5332], ["C", 0.6667, 1.0, 0.5332], ["C", 0.8333, 0.3333, 0.5332], ["C", 0.0, 0.6667, 0.5332], ["C", 0.0, 0.1667, 0.5332], ["Si", 0.1667, 0.5, 0.4916], ["Si", 0.3333, 0.8333, 0.4916], ["Si", 0.1667, 1.0, 0.4916], ["Si", 0.3333, 0.3333, 0.4916], ["Si", 0.5, 0.6667, 0.4916], ["Si", 0.5, 0.1667, 0.4916], ["Si", 0.6667, 0.5, 0.4916], ["Si", 0.8333, 0.8333, 0.4916], ["Si", 0.6667, 1.0, 0.4916], ["Si", 0.8333, 0.3333, 0.4916], ["Si", 0.0, 0.6667, 0.4916], ["Si", 0.0, 0.1667, 0.4916], ["C", 0.1667, 0.6667, 0.4777], ["C", 0.3333, 0.0, 0.4777], ["C", 0.1667, 0.1667, 0.4777], ["C", 0.3333, 0.5, 0.4777], ["C", 0.5, 0.8333, 0.4777], ["C", 0.5, 0.3333, 0.4777], ["C", 0.6667, 0.6667, 0.4777], ["C", 0.8333, 0.0, 0.4777], ["C", 0.6667, 0.1667, 0.4777], ["C", 0.8333, 0.5, 0.4777], ["C", 0.0, 0.8333, 0.4777], ["C", 0.0, 0.3333, 0.4777], ["Si", 0.1667, 0.6667, 0.4362], ["Si", 0.3333, 0.0, 0.4362], ["Si", 0.1667, 0.1667, 0.4362], ["Si", 0.3333, 0.5, 0.4362], ["Si", 0.5, 0.8333, 0.4362], ["Si", 0.5, 0.3333, 0.4362], ["Si", 0.6667, 0.6667, 0.4362], ["Si", 0.8333, 0.0, 0.4362], ["Si", 0.6667, 0.1667, 0.4362], ["Si", 0.8333, 0.5, 0.4362], ["Si", 0.0, 0.8333, 0.4362], ["Si", 0.0, 0.3333, 0.4362], ["C", 1.0, 0.5, 0.4225], ["C", 0.1667, 0.8333, 0.4225], ["C", 0.0, 0.0, 0.4225], ["C", 0.1667, 0.3333, 0.4225], ["C", 0.3333, 0.6667, 0.4225], ["C", 0.3333, 0.1667, 0.4225], ["C", 0.5, 0.5, 0.4225], ["C", 0.6667, 0.8333, 0.4225], ["C", 0.5, 1.0, 0.4225], ["C", 0.6667, 0.3333, 0.4225], ["C", 0.8333, 0.6667, 0.4225], ["C", 0.8333, 0.1667, 0.4225], ["Si", 1.0, 0.5, 0.3809], ["Si", 0.1667, 0.8333, 0.3809], ["Si", 0.0, 0.0, 0.3809], ["Si", 0.1667, 0.3333, 0.3809], ["Si", 0.3333, 0.6667, 0.3809], ["Si", 0.3333, 0.1667, 0.3809], ["Si", 0.5, 0.5, 0.3809], ["Si", 0.6667, 0.8333, 0.3809], ["Si", 0.5, 1.0, 0.3809], ["Si", 0.6667, 0.3333, 0.3809], ["Si", 0.8333, 0.6667, 0.3809], ["Si", 0.8333, 0.1667, 0.3809], ["C", 0.1667, 0.6667, 0.3671], ["C", 0.3333, 0.0, 0.3671], ["C", 0.1667, 0.1667, 0.3671], ["C", 0.3333, 0.5, 0.3671], ["C", 0.5, 0.8333, 0.3671], ["C", 0.5, 0.3333, 0.3671], ["C", 0.6667, 0.6667, 0.3671], ["C", 0.8333, 0.0, 0.3671], ["C", 0.6667, 0.1667, 0.3671], ["C", 0.8333, 0.5, 0.3671], ["C", 0.0, 0.8333, 0.3671], ["C", 0.0, 0.3333, 0.3671], ["H", 0.1667, 0.6667, 0.3435], ["H", 0.3333, 0.0, 0.3435], ["H", 0.1667, 0.1667, 0.3435], ["H", 0.3333, 0.5, 0.3435], ["H", 0.5, 0.8333, 0.3435], ["H", 0.5, 0.3333, 0.3435], ["H", 0.6667, 0.6667, 0.3435], ["H", 0.8333, 0.0, 0.3435], ["H", 0.6667, 0.1667, 0.3435], ["H", 0.8333, 0.5, 0.3435], ["H", 0.0, 0.8333, 0.3435], ["H", 0.0, 0.3333, 0.3435], ["Si", 0.0058, 0.5052, 0.9995], ["Si", 0.1666, 0.8394, 0.0019], ["Si", 0.0026, 0.0004, 0.0004], ["Si", 0.1625, 0.3313, 0.9994], ["Si", 0.3315, 0.6718, 1.0], ["Si", 0.3323, 0.1665, 0.0011], ["Si", 0.4997, 0.5025, 0.999], ["Si", 0.6666, 0.8289, 0.9979], ["Si", 0.5032, 0.0033, 0.0014], ["Si", 0.6676, 0.3311, 0.0008], ["Si", 0.8316, 0.6675, 0.9992], ["Si", 0.8299, 0.1663, 0.0016], ["C", 0.1666, 0.6715, 0.0143], ["C", 0.336, 0.0022, 0.0146], ["C", 0.1668, 0.1688, 0.0142], ["C", 0.3302, 0.5011, 0.0121], ["C", 0.5013, 0.8345, 0.0128], ["C", 0.5002, 0.334, 0.0126], ["C", 0.6656, 0.6654, 0.0144], ["C", 0.8343, 0.9999, 0.0123], ["C", 0.6666, 0.1672, 0.0161], ["C", 0.8354, 0.5006, 0.0123], ["C", 0.9981, 0.8334, 0.0144], ["C", 0.9989, 0.3347, 0.0133], ["Si", 0.1663, 0.6676, 0.0556], ["Si", 0.3341, 0.0003, 0.0558], ["Si", 0.1665, 0.1672, 0.0555], ["Si", 0.3328, 0.5002, 0.0546], ["Si", 0.5004, 0.8331, 0.0549], ["Si", 0.5001, 0.3335, 0.055], ["Si", 0.6664, 0.6664, 0.0551], ["Si", 0.8335, 0.9993, 0.0548], ["Si", 0.6665, 0.1667, 0.0564], ["Si", 0.8338, 0.5001, 0.0548], ["Si", 0.9989, 0.8329, 0.0556], ["Si", 0.9997, 0.3337, 0.0552], ["C", 0.1667, 0.5, 0.069], ["C", 0.3333, 0.8333, 0.069], ["C", 0.1667, 1.0, 0.069], ["C", 0.3333, 0.3333, 0.069], ["C", 0.5, 0.6667, 0.069], ["C", 0.5, 0.1667, 0.069], ["C", 0.6667, 0.5, 0.069], ["C", 0.8333, 0.8333, 0.069], ["C", 0.6667, 1.0, 0.069], ["C", 0.8333, 0.3333, 0.069], ["C", 0.0, 0.6667, 0.069], ["C", 0.0, 0.1667, 0.069], ["Si", 0.1667, 0.5, 0.1107], ["Si", 0.3333, 0.8333, 0.1107], ["Si", 0.1667, 1.0, 0.1107], ["Si", 0.3333, 0.3333, 0.1107], ["Si", 0.5, 0.6667, 0.1107], ["Si", 0.5, 0.1667, 0.1107], ["Si", 0.6667, 0.5, 0.1107], ["Si", 0.8333, 0.8333, 0.1107], ["Si", 0.6667, 1.0, 0.1107], ["Si", 0.8333, 0.3333, 0.1107], ["Si", 0.0, 0.6667, 0.1107], ["Si", 0.0, 0.1667, 0.1107], ["C", 0.1667, 0.6667, 0.1245], ["C", 0.3333, 0.0, 0.1245], ["C", 0.1667, 0.1667, 0.1245], ["C", 0.3333, 0.5, 0.1245], ["C", 0.5, 0.8333, 0.1245], ["C", 0.5, 0.3333, 0.1245], ["C", 0.6667, 0.6667, 0.1245], ["C", 0.8333, 0.0, 0.1245], ["C", 0.6667, 0.1667, 0.1245], ["C", 0.8333, 0.5, 0.1245], ["C", 0.0, 0.8333, 0.1245], ["C", 0.0, 0.3333, 0.1245], ["Si", 0.1667, 0.6667, 0.166], ["Si", 0.3333, 0.0, 0.166], ["Si", 0.1667, 0.1667, 0.166], ["Si", 0.3333, 0.5, 0.166], ["Si", 0.5, 0.8333, 0.166], ["Si", 0.5, 0.3333, 0.166], ["Si", 0.6667, 0.6667, 0.166], ["Si", 0.8333, 0.0, 0.166], ["Si", 0.6667, 0.1667, 0.166], ["Si", 0.8333, 0.5, 0.166], ["Si", 0.0, 0.8333, 0.166], ["Si", 0.0, 0.3333, 0.166], ["C", 1.0, 0.5, 0.1797], ["C", 0.1667, 0.8333, 0.1797], ["C", 0.0, 0.0, 0.1797], ["C", 0.1667, 0.3333, 0.1797], ["C", 0.3333, 0.6667, 0.1797], ["C", 0.3333, 0.1667, 0.1797], ["C", 0.5, 0.5, 0.1797], ["C", 0.6667, 0.8333, 0.1797], ["C", 0.5, 1.0, 0.1797], ["C", 0.6667, 0.3333, 0.1797], ["C", 0.8333, 0.6667, 0.1797], ["C", 0.8333, 0.1667, 0.1797], ["Si", 1.0, 0.5, 0.2213], ["Si", 0.1667, 0.8333, 0.2213], ["Si", 0.0, 0.0, 0.2213], ["Si", 0.1667, 0.3333, 0.2213], ["Si", 0.3333, 0.6667, 0.2213], ["Si", 0.3333, 0.1667, 0.2213], ["Si", 0.5, 0.5, 0.2213], ["Si", 0.6667, 0.8333, 0.2213], ["Si", 0.5, 1.0, 0.2213], ["Si", 0.6667, 0.3333, 0.2213], ["Si", 0.8333, 0.6667, 0.2213], ["Si", 0.8333, 0.1667, 0.2213], ["C", 0.1667, 0.6667, 0.2352], ["C", 0.3333, 0.0, 0.2352], ["C", 0.1667, 0.1667, 0.2352], ["C", 0.3333, 0.5, 0.2352], ["C", 0.5, 0.8333, 0.2352], ["C", 0.5, 0.3333, 0.2352], ["C", 0.6667, 0.6667, 0.2352], ["C", 0.8333, 0.0, 0.2352], ["C", 0.6667, 0.1667, 0.2352], ["C", 0.8333, 0.5, 0.2352], ["C", 0.0, 0.8333, 0.2352], ["C", 0.0, 0.3333, 0.2352], ["H", 0.1667, 0.6667, 0.2587], ["H", 0.3333, 0.0, 0.2587], ["H", 0.1667, 0.1667, 0.2587], ["H", 0.3333, 0.5, 0.2587], ["H", 0.5, 0.8333, 0.2587], ["H", 0.5, 0.3333, 0.2587], ["H", 0.6667, 0.6667, 0.2587], ["H", 0.8333, 0.0, 0.2587], ["H", 0.6667, 0.1667, 0.2587], ["H", 0.8333, 0.5, 0.2587], ["H", 0.0, 0.8333, 0.2587], ["H", 0.0, 0.3333, 0.2587], ["O", 0.0412, 0.5228, 0.9634], ["O", 0.4604, 0.799, 0.6804], ["O", 0.5013, 0.5056, 0.9635], ["O", 0.7481, 0.0022, 0.8948], ["O", 0.7558, 0.1315, 0.8426], ["O", 0.8001, 0.7086, 0.7565], ["O", 0.3124, 0.6886, 0.9643], ["P", 0.2684, 0.5805, 0.8084], ["Hf", 0.4933, 0.4611, 0.8258], ["O", 0.6963, 0.3602, 0.6374], ["P", 0.0403, 0.4768, 0.8311], ["O", 0.7209, 0.8838, 0.7432], ["P", 0.2809, 0.2045, 0.7725], ["O", 0.034, 0.0028, 0.964], ["O", 0.1461, 0.2279, 0.7731], ["O", 0.1104, 0.9099, 0.7343], ["O", 0.2171, 0.0317, 0.6777], ["O", 0.6758, 0.0493, 0.676], ["O", 0.8849, 0.0145, 0.6821], ["O", 0.8291, 0.632, 0.637], ["O", 0.3926, 0.578, 0.8244], ["P", 0.166, 0.8972, 0.764], ["O", 0.3122, 0.2973, 0.6788], ["P", 0.6835, 0.754, 0.7627], ["O", 0.3075, 0.1413, 0.9649], ["O", 0.8688, 0.8686, 0.8757], ["O", 0.0641, 0.7622, 0.7807], ["O", 0.1784, 0.0084, 0.9189], ["P", 0.9814, 0.1118, 0.7643], ["O", 0.4697, 0.2493, 0.8932], ["P", 0.5666, 0.588, 0.7155], ["O", 0.6095, 0.4778, 0.8624], ["O", 0.7013, 0.7139, 0.7025], ["O", 0.8008, 0.1625, 0.9657], ["O", 0.3203, 0.9072, 0.7619], ["O", 0.968, 0.4998, 0.6376], ["O", 0.212, 0.506, 0.9267], ["P", 0.4906, 0.0253, 0.7658], ["O", 0.6455, 0.855, 0.6389], ["Hf", 0.842, 0.5638, 0.7807], ["Hf", 0.6636, 0.6434, 0.9381], ["O", 0.1464, 0.8379, 0.6395], ["O", 0.9247, 0.4875, 0.8145], ["O", 0.5552, 0.9656, 0.7877], ["O", 0.1874, 0.6317, 0.8328], ["O", 0.6684, 0.3017, 0.9647], ["O", 0.5277, 0.0309, 0.965], ["O", 0.2176, 0.0429, 0.7839], ["O", 0.6719, 0.1642, 0.9195], ["O", 0.1621, 0.7106, 0.9215], ["O", 0.4905, 0.9724, 0.6381], ["P", 0.6184, 0.3857, 0.8872], ["O", 0.9571, 0.9617, 0.7692], ["O", 0.5422, 0.6218, 0.7494], ["O", 0.4786, 0.1943, 0.689], ["P", 0.9887, 0.0003, 0.8561], ["O", 0.9184, 0.2741, 0.6876], ["Hf", 0.9016, 0.9033, 0.7198], ["P", 0.1318, 0.3356, 0.9295], ["O", 0.661, 0.7761, 0.7944], ["O", 0.9811, 0.2755, 0.9186], ["O", 0.1225, 0.4177, 0.8108], ["O", 0.7545, 0.407, 0.7531], ["O", 0.5536, 0.0633, 0.7348], ["O", 0.1266, 0.9905, 0.8569], ["O", 0.489, 0.5062, 0.6377], ["P", 0.1725, 0.0046, 0.951], ["O", 0.509, 0.1696, 0.7765], ["O", 0.8276, 0.6693, 0.9639], ["O", 0.3323, 0.3086, 0.8502], ["O", 0.1706, 0.3421, 0.6375], ["O", 0.8808, 0.1415, 0.7831], ["P", 0.3558, 0.1881, 0.672], ["O", 0.9988, 0.4012, 0.8603], ["O", 0.316, 0.6399, 0.6364], ["O", 0.6646, 0.4827, 0.915], ["Hf", 0.3322, 0.4946, 0.6622], ["O", 0.8265, 0.4971, 0.6841], ["P", 0.8507, 0.1327, 0.6736], ["O", 0.9198, 0.9884, 0.8268], ["Hf", 0.2569, 0.1785, 0.8814], ["O", 0.8613, 0.1519, 0.6383], ["O", 0.3473, 0.2233, 0.7424], ["O", 0.9776, 0.8241, 0.6821], ["Hf", 0.5679, 0.2723, 0.7338], ["O", 0.0327, 0.9917, 0.638], ["P", 0.7144, 0.8614, 0.8801], ["O", 0.6763, 0.5215, 0.8037], ["O", 0.1381, 0.3107, 0.9636], ["O", 0.9767, 0.1238, 0.7311], ["P", 0.6671, 0.164, 0.9514], ["O", 0.2943, 0.6453, 0.7794], ["O", 0.0302, 0.1421, 0.8725], ["O", 0.1715, 0.8711, 0.9658], ["O", 0.6435, 0.8391, 0.8504], ["Hf", 0.8264, 0.2168, 0.8807], ["P", 0.0857, 0.9146, 0.6598], ["P", 0.5604, 0.908, 0.6601], ["O", 0.3821, 0.3152, 0.794], ["Hf", 0.7305, 0.9881, 0.8126], ["O", 0.3728, 0.1779, 0.6379], ["P", 0.1779, 0.6178, 0.9424], ["P", 0.8305, 0.497, 0.6524], ["O", 0.2321, 0.2948, 0.915], ["O", 0.5769, 0.4524, 0.717], ["O", 0.6659, 0.8108, 0.9631], ["O", 0.7324, 0.3445, 0.8792], ["O", 0.4251, 0.5578, 0.7017], ["O", 0.6355, 0.734, 0.9014]]}, "definitions": "The barrier for holes is the channel's valence edge less the insulator's, and that for electrons is the insulator's conduction edge less the channel's. By our own rule, the glass's valence edge passes over one filled level for every 20 anions, which in oxides usually puts it 0.2 to 0.7 eV under the highest, and with nitrogen can put it further. Its conduction edge passes over up to as many empty levels that are spread over fewer than ten atoms.", "run_times": ["r²SCAN and HSE06 on the channel's crystal (8 atoms): 8 s on 16 vCPUs (Intel Xeon).", "melt, quench and vibrations of the glass with PET-MAD, 6 runs (107 atoms): 994 to 3,502 s each on 4 vCPUs (AMD EPYC, Intel Xeon).", "r²SCAN relaxation of the glass in the DFT code, 6 runs (107 atoms): 301 to 985 s each on 16 vCPUs (AMD EPYC, Intel Xeon).", "levels of the glass in the DFT code, once with HSE06 and twice with dielectric-dependent PBE0, 6 runs (107 atoms): 343 to 1,251 s each on 16 vCPUs (AMD EPYC, Intel Xeon).", "melt and quench of the insulator on the channel with PET-MAD, 10 runs (277 atoms): 511 to 1,901 s each on 16 vCPUs (AMD EPYC, Intel Xeon).", "r²SCAN relaxation of the stack in the DFT code, 10 runs (373 atoms): 292 to 598 s each on 16 vCPUs (Intel Xeon)."]}